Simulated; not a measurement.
{"formula": "In", "space_group": "Fm-3m", "property": "relaxed structure and ground state", "method": {"name": "rVV10", "program": "VASP 6.6.1", "in_general": "The crystal is relaxed with density functional theory in VASP, a plane-wave PAW code, using rVV10, a nonlocal van der Waals functional, with spin. DFT starts from a learned potential's guess (PET-MAD or PET-OMat) where that lies near the starting structure, and from the starting structure too where the guess goes far. A few collinear magnetic orders are tried wherever a moment survives, and the relaxation keeps the starting symmetry unless such an order lowers it. All this is at 0 K, for perfectly ordered crystals, without zero-point energy, spin–orbit coupling or a Hubbard U. VASP gives the energies, forces and stresses, and our own optimiser moves the atoms and the cell, with the stress corrected for the finite cutoff."}, "values": {"volume_Å3_per_atom": 28.27, "density_g_per_cm3": 6.74, "formation_energy_eV_per_atom": 0.0, "band_gap_eV": 0.0, "magnetic_order": "none"}, "structure": {"cell": {"a": 4.836}, "sites": [["In", "4a", 0, 0, 0]], "relaxed_in": "rVV10", "starting_structure": "a measured one from the Crystallography Open Database", "before_relaxation": {"space_group": "I4/mmm", "cell": {"a": 3.251, "c": 4.947}, "sites": [["In", "2a", 0, 0, 0]]}}, "measured": ["Measured at an unlisted temperature, in space group I4/mmm: a = 3.251 Å and c = 4.947 Å (Moshopoulou et al., Acta Crystallographica B, 2006; COD 2100456). The relaxed volume is 8.2% larger. The relaxed crystal is more symmetric than the measured one: its cell's shape differs by strains of up to 4.9%."], "notes_on_the_results": {"notes": ["Relaxed In: space group Fm-3m, 1 atom in the primitive cell, 28.27 Å³ per atom, 6.74 g/cm³", "The crystal began in space group I4/mmm with 1 atom in the primitive cell, and ended within 0.03 Å of this higher symmetry.", "Neighbours: In has 12 In at 3.42 Å [cuboctahedron].", "Formation energy: 0.000 eV per atom, from fcc In (space group Fm-3m, not its usual form).", "Magnetism: no moments survive from a start with parallel spins.", "Band gap (rVV10): none, so it is a metal. The density of states at the Fermi level, averaged over about 0.1 eV, is 0.46 per eV per atom."]}, "run_times": {"this_calculation": ["VASP, rVV10 single point (1 atom, 200 k-points, spin-polarised, light settings): 22 s on 16 vCPUs (AMD EPYC).", "The learned potential PET-OMat, finite-difference Hessian to precondition DFT's relaxation, 2 runs (1 atom): 9 s each on 4 vCPUs (AMD EPYC).", "VASP, rVV10 relaxation, 2 runs (1 atom, 5 steps): 56 s (2,000 k-points) and 3.0 min (16×16×16 k-mesh) on 16 vCPUs (AMD EPYC).", "VASP, rVV10 single point with band energies (1 atom, 12×12×12 k-mesh, bands at 307 k-points): 21 s on 16 vCPUs (AMD EPYC).", "Together these used 76 vCPU-minutes."]}}